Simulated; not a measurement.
{"material": "amorphous SiO₂/largely crystalline HfO₂ with an oxide layer of 50% Ba and 50% Po", "family": "dipole layers between amorphous silica and largely crystalline hafnia", "design": {"dopant": "Ba", "codopant": "Po", "share": 50}, "added_cations_1e14_per_cm2": {"Ba": 3.63, "Po": 3.63}, "method": "Learned potentials made this structure. NEP89 quenched the two films, and PET-MAD relaxed them, and then, with every mass set to 25 u, melted the middle of the stack at 5000 K, held it at 3200 K for 4.5 ps, cooled it to 1400 K in 9 ps and then to 100 K, and relaxed it. r²SCAN at 500 eV (PAW, Γ point, dipole correction) then relaxed it for up to 12 steps, towards 0.12 eV/Å. Atoms tagged 0 stayed where the potentials put them, and those tagged 2 moved as one body. The undoped stacks' and crystalline oxides' values were calculated beforehand in the DFT code, with the same PAW files. A threshold shift is the vacuum step of a blank, which is the same stack with a layer of HfO₂, less this stack's.", "check_against_measurements": "This method missed its check: for six elements, differences between mean shifts were 0.32 V off, where 0.25 was allowed and predicting no change gives 0.44. That supports a large change's direction, and not its size. The other quantities are unchecked. No measured shift was compared for Ba. No measured shift was compared for Po.", "limits": "There is no silicon channel, gate metal or fixed charge, and the layer was put at the interface by hand. The potentials have no explicit long-range electrostatics. PET-MAD's energies favour large dipoles more than r²SCAN's do, so it probably exaggerates differences between layers. The slab's free faces can set its gap. The melt's height is fixed by an assumed volume for each oxide, which the added thickness mostly repeats.", "note": "This is one small glass. Its step scatters from glass to glass by 0.6 to 1.2 V, depending on the layer, so only the mean of many is a prediction. A state's shares are as the DFT code divides it among the atoms, and another division would give other shares.", "zero_of_the_shifts": "The blank only adds HfO₂ to HfO₂, which should shift nothing, yet its vacuum step lies 0.26 ± 0.05 V from that of the stack with no layer, for an unknown cause. So the zero of these shifts is unsure by about that much, and those from the blank were mostly more negative than the measured ones.", "threshold_shift_of_all_cells_V": {"mean": -1.152, "standard_error": 0.073, "cells": 127, "mean_from_the_stack_with_no_layer": -0.888}, "r2SCAN": {"vacuum_step_hafnia_less_silica_eV": 0.126, "slab_gap_eV": 3.171, "highest_filled_state_shares": {"O": 0.95, "Si": 0.0, "Hf": 0.05, "Po": 0.0, "Ba": 0.0}, "lowest_empty_state_shares": {"O": 0.48, "Si": 0.03, "Hf": 0.02, "Po": 0.47, "Ba": 0.01}, "threshold_shift_V": -1.816, "largest_force_left_eV_per_angstrom": 0.107, "dopants": {"Ba": {"effective_coordination_number": 6.17, "oxygen_bond_angstrom": 2.703, "share_of_its_oxygens_on_Si": 0.68, "share_of_its_oxygens_on_Hf": 0.32}, "Po": {"effective_coordination_number": 3.48, "oxygen_bond_angstrom": 2.081, "share_of_its_oxygens_on_Si": 0.21, "share_of_its_oxygens_on_Hf": 0.71}}, "Si_O_Si_bridges": 42, "oxygens_on_one_Si": 12, "O_O_bonds": 0}, "structure_from_the_learned_potentials": {"cell_angstrom": [10.5, 10.5, 30.0], "elements": "O O O O O O O O O Si O O Si Si O Si Si Si O O O O O O O Si O O O O O Si O O O O O O O O O O Si Si Si O Si O O O Si O O O Si Si O O Si Si Si O Si O Si Si O O Si O Si Si O Hf O O O O O O O Hf Hf O O O Hf Hf O Hf O O O Hf Hf O Hf O O O Hf O O O O O O Hf O O O O Hf O O Hf O Hf Hf O O O O Hf O Hf O O O O O Hf O Hf Hf O Hf Hf O Hf O Hf O O O Po O Po O O Po O Ba O O O Ba O O O Ba O Po Ba", "tags": "10010001001010111010110111011000110111100011001000000010111011111011000022212112122111212112221111111212121121222111112212211211122222122122212211111111111111111111", "positions_angstrom": [[2.6, 2.546, 10.515], [7.977, 2.748, 7.087], [0.426, 9.484, 7.669], [1.329, 3.951, 18.011], [2.584, 2.646, 5.959], [4.185, 0.449, 6.42], [9.515, 9.741, 5.482], [1.951, 6.051, 10.188], [2.039, 4.202, 7.986], [7.746, 1.691, 8.282], [3.823, 9.116, 19.998], [6.371, 1.012, 7.825], [3.4, 1.809, 9.377], [0.568, 9.525, 6.043], [9.848, 3.628, 19.718], [5.077, 4.361, 9.432], [2.367, 7.477, 10.999], [9.56, 9.828, 8.457], [5.778, 8.98, 10.814], [1.297, 8.131, 5.545], [8.423, 5.773, 10.52], [4.12, 0.458, 9.98], [8.597, 4.931, 5.845], [9.813, 9.254, 12.791], [7.712, 2.039, 9.897], [5.363, 3.685, 12.447], [0.085, 3.268, 6.457], [9.632, 6.73, 12.522], [8.89, 4.426, 13.133], [8.351, 9.051, 7.701], [9.152, 0.88, 8.287], [5.559, 10.349, 7.078], [6.743, 2.918, 12.141], [0.939, 8.212, 10.978], [2.138, 6.81, 7.721], [0.978, 0.323, 11.489], [9.567, 9.621, 10.051], [9.114, 1.993, 12.235], [4.897, 4.36, 11.042], [9.245, 4.48, 8.429], [2.243, 1.184, 8.111], [7.773, 6.522, 7.796], [0.106, 9.52, 11.36], [6.368, 9.404, 12.269], [9.147, 3.828, 6.921], [1.614, 5.299, 5.662], [9.52, 2.93, 13.545], [8.038, 7.598, 5.46], [1.598, 0.23, 5.71], [6.657, 4.666, 9.056], [1.607, 3.85, 6.467], [4.051, 5.562, 8.979], [10.165, 6.702, 6.825], [6.602, 9.758, 5.938], [7.639, 1.758, 11.536], [1.216, 6.734, 6.386], [4.273, 2.694, 13.08], [5.186, 9.556, 13.333], [4.587, 9.388, 9.805], [2.69, 1.112, 6.542], [9.39, 5.319, 11.791], [2.882, 7.137, 12.451], [8.941, 7.973, 13.272], [3.353, 8.389, 10.05], [8.78, 1.829, 16.325], [8.066, 5.465, 8.977], [4.555, 2.897, 8.829], [7.405, 8.264, 12.842], [8.619, 6.443, 6.424], [5.19, 9.317, 8.31], [2.451, 5.576, 8.734], [8.099, 9.102, 6.089], [5.473, 3.935, 22.723], [4.004, 7.436, 24.11], [2.708, 2.189, 24.485], [6.749, 5.75, 20.985], [5.15, 9.185, 24.536], [6.714, 9.206, 20.945], [6.235, 5.49, 16.08], [8.003, 3.937, 22.533], [0.575, 2.782, 14.005], [6.59, 5.685, 23.014], [1.339, 2.188, 23.01], [6.759, 4.341, 18.906], [4.151, 6.267, 19.507], [6.288, 8.838, 16.011], [1.34, 9.187, 23.008], [8.005, 4.212, 20.41], [10.401, 2.185, 24.537], [6.042, 2.431, 18.411], [9.742, 8.873, 17.536], [2.709, 9.19, 24.483], [2.707, 5.691, 24.484], [4.003, 0.435, 24.113], [0.336, 5.479, 19.204], [7.093, 2.191, 20.516], [2.825, 7.405, 20.343], [0.393, 5.102, 15.306], [1.457, 5.788, 20.82], [4.166, 7.042, 16.806], [7.79, 9.315, 17.21], [2.753, 7.437, 22.526], [4.791, 3.907, 17.595], [5.148, 5.685, 24.536], [3.057, 4.367, 15.335], [7.958, 5.688, 24.49], [10.312, 2.151, 16.874], [5.449, 5.944, 18.053], [0.223, 3.938, 22.724], [1.589, 1.978, 20.742], [0.224, 7.438, 22.723], [10.402, 9.187, 24.536], [9.254, 7.437, 24.116], [9.734, 0.743, 19.49], [9.119, 8.918, 20.28], [1.396, 3.357, 15.989], [7.16, 0.295, 11.938], [0.235, 9.324, 19.195], [4.002, 3.934, 24.114], [8.004, 0.437, 22.531], [1.459, 9.256, 20.9], [7.96, 2.189, 24.491], [8.005, 7.436, 22.532], [7.952, 0.245, 20.37], [9.135, 6.003, 20.146], [6.591, 2.187, 23.016], [1.31, 7.465, 18.84], [5.374, 1.421, 16.654], [9.674, 6.008, 17.465], [2.753, 0.437, 22.527], [5.475, 0.437, 22.724], [9.256, 0.436, 24.114], [0.225, 0.437, 22.72], [1.339, 5.688, 23.01], [2.958, 0.331, 20.41], [5.15, 2.186, 24.54], [6.591, 9.186, 23.013], [0.585, 2.189, 19.034], [5.477, 7.436, 22.723], [9.253, 3.936, 24.117], [7.959, 9.189, 24.489], [7.661, 7.463, 20.356], [2.751, 3.937, 22.529], [10.401, 5.687, 24.538], [6.944, 7.413, 18.458], [5.083, 3.852, 15.438], [5.486, 4.887, 13.537], [4.861, 7.901, 14.99], [8.628, 2.641, 14.885], [7.093, 0.086, 18.57], [3.755, 0.354, 17.151], [2.573, 1.665, 16.149], [0.239, 2.322, 10.011], [9.071, 7.561, 14.889], [8.467, 0.284, 16.073], [7.73, 2.536, 17.317], [1.403, 7.478, 16.177], [0.104, 4.456, 11.291], [4.291, 1.353, 19.156], [3.366, 9.286, 15.37], [2.954, 0.554, 13.113], [1.712, 0.296, 18.682], [8.906, 5.541, 15.682], [2.347, 4.612, 12.575]]}, "structure_after_r2SCAN": {"cell_angstrom": [10.5, 10.5, 30.0], "elements": "O O O O O O O O O Si O O Si Si O Si Si Si O O O O O O O Si O O O O O Si O O O O O O O O O O Si Si Si O Si O O O Si O O O Si Si O O Si Si Si O Si O Si Si O O Si O Si Si O Hf O O O O O O O Hf Hf O O O Hf Hf O Hf O O O Hf Hf O Hf O O O Hf O O O O O O Hf O O O O Hf O O Hf O Hf Hf O O O O Hf O Hf O O O O O Hf O Hf Hf O Hf Hf O Hf O Hf O O O Po O Po O O Po O Ba O O O Ba O O O Ba O Po Ba", "tags": "10010001001010111010110111011000110111100011001000000010111011111011000022212112122111212112221111111212121121222111112212211211122222122122212211111111111111111111", "positions_angstrom": [[2.566, 2.566, 10.501], [7.977, 2.748, 7.087], [0.426, 9.484, 7.669], [0.856, 4.343, 17.874], [2.584, 2.646, 5.959], [4.185, 0.449, 6.42], [9.515, 9.741, 5.482], [1.92, 6.098, 10.16], [2.039, 4.202, 7.986], [7.746, 1.691, 8.282], [3.268, 9.567, 19.763], [6.371, 1.012, 7.825], [3.373, 1.828, 9.366], [0.568, 9.525, 6.043], [9.337, 4.062, 19.563], [5.077, 4.368, 9.437], [2.33, 7.538, 10.955], [9.56, 9.828, 8.457], [5.662, 8.922, 10.77], [1.297, 8.131, 5.545], [8.396, 5.948, 10.455], [4.091, 0.478, 9.968], [8.597, 4.931, 5.845], [9.707, 9.355, 12.765], [7.679, 2.106, 9.864], [5.307, 3.774, 12.476], [0.085, 3.268, 6.457], [9.574, 6.851, 12.501], [8.627, 4.576, 12.926], [8.351, 9.051, 7.701], [9.152, 0.88, 8.287], [5.559, 10.349, 7.078], [6.524, 2.779, 12.132], [0.897, 8.253, 11.036], [2.138, 6.81, 7.721], [0.898, 0.387, 11.454], [9.534, 9.6, 10.04], [8.987, 2.09, 12.178], [4.878, 4.403, 11.037], [9.245, 4.48, 8.429], [2.243, 1.184, 8.111], [7.773, 6.522, 7.796], [0.047, 9.568, 11.356], [6.254, 9.452, 12.179], [9.147, 3.828, 6.921], [1.614, 5.299, 5.662], [9.266, 3.139, 13.433], [8.038, 7.598, 5.46], [1.598, 0.23, 5.71], [6.657, 4.666, 9.056], [1.607, 3.85, 6.467], [4.051, 5.562, 8.979], [10.165, 6.702, 6.825], [6.602, 9.758, 5.938], [7.539, 1.764, 11.481], [1.216, 6.734, 6.386], [4.102, 2.944, 13.151], [5.069, 9.744, 13.197], [4.514, 9.4, 9.765], [2.69, 1.112, 6.542], [9.315, 5.467, 11.724], [2.911, 7.206, 12.384], [8.799, 8.081, 13.193], [3.235, 8.449, 9.942], [8.325, 2.198, 16.178], [8.066, 5.465, 8.977], [4.54, 2.907, 8.836], [7.274, 8.304, 12.732], [8.619, 6.443, 6.424], [5.19, 9.317, 8.31], [2.451, 5.576, 8.734], [8.099, 9.102, 6.089], [4.901, 4.394, 22.545], [3.432, 7.894, 23.932], [2.136, 2.648, 24.307], [6.198, 6.196, 20.785], [4.578, 9.644, 24.358], [6.184, 9.652, 20.764], [5.743, 5.928, 15.991], [7.431, 4.396, 22.355], [0.303, 3.059, 13.935], [6.018, 6.144, 22.835], [0.767, 2.647, 22.832], [6.334, 4.755, 18.711], [3.628, 6.698, 19.384], [5.911, 9.149, 15.856], [0.769, 9.646, 22.83], [7.508, 4.672, 20.263], [9.83, 2.644, 24.359], [5.609, 2.812, 18.286], [9.248, 9.252, 17.357], [2.137, 9.649, 24.304], [2.135, 6.15, 24.306], [3.432, 0.894, 23.935], [-0.179, 5.889, 19.062], [6.577, 2.633, 20.318], [2.291, 7.852, 20.179], [-0.062, 5.371, 15.231], [0.926, 6.246, 20.659], [3.693, 7.411, 16.707], [7.287, 9.701, 17.135], [2.182, 7.896, 22.347], [4.303, 4.277, 17.518], [4.576, 6.144, 24.357], [2.686, 4.733, 15.186], [7.386, 6.147, 24.311], [9.845, 2.54, 16.739], [4.966, 6.326, 17.984], [-0.349, 4.397, 22.545], [1.05, 2.41, 20.575], [-0.348, 7.896, 22.544], [9.83, 9.646, 24.358], [8.682, 7.896, 23.937], [9.199, 1.174, 19.285], [8.584, 9.372, 20.06], [1.025, 3.7, 15.885], [7.151, 0.251, 11.757], [-0.277, 9.765, 18.995], [3.43, 4.393, 23.935], [7.432, 0.896, 22.353], [0.916, 9.714, 20.717], [7.388, 2.648, 24.312], [7.433, 7.895, 22.353], [7.437, 0.677, 20.218], [8.628, 6.443, 20.004], [6.019, 2.646, 22.837], [0.802, 7.897, 18.668], [4.906, 1.793, 16.528], [9.188, 6.383, 17.334], [2.181, 0.896, 22.349], [4.904, 0.896, 22.545], [8.684, 0.894, 23.936], [-0.347, 0.896, 22.541], [0.767, 6.147, 22.831], [2.407, 0.773, 20.256], [4.578, 2.645, 24.362], [6.02, 9.645, 22.835], [0.057, 2.616, 18.872], [4.906, 7.895, 22.544], [8.682, 4.395, 23.939], [7.387, 9.648, 24.31], [7.151, 7.901, 20.22], [2.179, 4.396, 22.351], [9.829, 6.146, 24.36], [6.439, 7.857, 18.322], [4.711, 4.191, 15.406], [5.595, 4.972, 13.509], [4.473, 8.162, 14.919], [8.277, 2.913, 14.697], [6.547, 0.57, 18.422], [3.324, 0.721, 17.091], [2.173, 2.014, 16.053], [0.184, 2.389, 10.021], [8.808, 7.724, 14.804], [7.975, 0.659, 15.984], [7.235, 3.01, 17.056], [0.947, 7.863, 16.044], [0.014, 4.572, 11.238], [3.77, 1.762, 18.982], [3.018, 9.594, 15.191], [2.902, 0.738, 13.023], [1.202, 0.736, 18.496], [8.486, 5.791, 15.607], [2.236, 4.713, 12.507]]}, "run_times": ["melt and quench of 2 cells with the learned potential PET-MAD, 64 runs (164 atoms): 2,503 to 6,316 s each on 4 vCPUs (AMD EPYC, Intel Xeon).", "r²SCAN relaxation, 127 runs (164 atoms): 469 to 2,619 s each on 16 vCPUs (AMD EPYC, Intel Xeon).", "HSE06 single point, 4 runs (164 atoms): 750 to 1,124 s each on 16 vCPUs (AMD EPYC, Intel Xeon)."]}